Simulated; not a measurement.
{"formula": "La4SnGeN", "space_group": "Cmcm", "property": "orbital make-up of the electronic states", "method": {"name": "r²SCAN, with Löwdin's projections of the states", "program": "our DFT code", "known_error": "In our tests on 61 crystals, our DFT code and VASP agreed within 0.05 eV on a centre and 1 point on a share nine times in ten, but another choice of orbitals often changes a share by 10 to 60% of itself, and typically moves a centre by 0.1 eV, or by 0.3 for an early metal's d and 0.7 for a metal's p."}, "notes": ["Our DFT code projects the states on free atoms' orbitals, made orthogonal by Löwdin's method, and our own script averages over energy, so counts and shares are approximate.", "A shell's centre is the mean energy of the middle 80% of its filled states, over all its element's atoms, and its marks are the means around their 10% and 90% points. Its count includes its share of the bonds, so a formally empty shell has one too.", "What a shell has below the lowest energy that is counted, as in the 2s bands of N, O and F, is left out, so its count can be short.", "Energies are from the Fermi level, and states are counted down to −12 eV, or −17 for Sn 5s and Ge 4s. A shell may have gaps between its marks, so its centre is a mean and needn't be a level. Weight in a distant band can pull a mark far out, and the centre too.", "Densities of states are of both spins, and are converged to about 5%, except beside narrow peaks and in dips. Those at the Fermi level are averaged over about 0.1 eV, so beside a steep edge they take in its tail.", "The rest of the states lies in shells that aren't named, such as most elements' outer s, or in no orbital, as between the atoms. Most metals' empty p shells aren't projected on, so their neighbours' counts and shares take in part of that weight.", "The d shell of La is wide enough to take in part of the neighbours' states, so its weight in the filled states and at the Fermi level can be too high.", "The f shell of La is empty in the free atom, so its count is mixed in from other states, and its weight in the filled states and at the Fermi level depends much on the projection.", "These states are calculated without spin–orbit coupling, which would split Sn 5p."], "caution": "The crystal's structure or ground state is in some doubt; see the notes after the results.", "structure": {"cell": {"a": 6.922, "b": 17.011, "c": 6.948}, "sites": [["La", "4c", 0, 0.0661, 0.25], ["La", "4c", 0, 0.4157, 0.25], ["La", "8d", 0.25, 0.25, 0], ["Sn", "4c", 0, 0.6096, 0.25], ["Ge", "4c", 0, 0.8855, 0.25], ["N", "4c", 0, 0.2722, 0.25]], "relaxed_in": "r²SCAN", "starting_structure": "a calculated one from the Alexandria database"}, "values": {"filled_shells": {"La 5d": {"electrons_per_atom": 1.8, "centre_eV": -2.19, "lower_mark_eV": -5.6, "upper_mark_eV": -0.6}, "La 4f": {"electrons_per_atom": 0.2, "centre_eV": -1.92, "lower_mark_eV": -4.0, "upper_mark_eV": -0.4}, "Sn 5s": {"electrons_per_atom": 1.4, "centre_eV": -7.1, "lower_mark_eV": -7.4, "upper_mark_eV": -6.4}, "Sn 5p": {"electrons_per_atom": 3.1, "centre_eV": -1.68, "lower_mark_eV": -2.6, "upper_mark_eV": -0.9}, "Ge 4s": {"electrons_per_atom": 1.4, "centre_eV": -7.87, "lower_mark_eV": -8.1, "upper_mark_eV": -7.6}, "Ge 4p": {"electrons_per_atom": 3.1, "centre_eV": -1.7, "lower_mark_eV": -2.5, "upper_mark_eV": -1.0}, "N 2p": {"electrons_per_atom": 3.8, "centre_eV": -3.32, "lower_mark_eV": -4.2, "upper_mark_eV": -2.1}}, "states_at_the_fermi_level_per_eV_per_atom": 0.5, "mean_states_per_eV_per_atom_in_ranges_from_the_fermi_level": {"−1.5 to 0 eV": 0.53, "−0.3 to 0 eV": 0.38, "0 to 0.3 eV": 0.89, "0 to 1.5 eV": 1.72}, "shares_at_the_fermi_level_percent": {"La 5d": 78, "La 4f": 8, "Ge 4p": 4, "Sn 5p": 4, "N 2p": 1, "the rest": 4}, "states_at_the_fermi_level_per_eV_per_atom_of_its_element": {"La 5d": 0.68, "La 4f": 0.074, "Sn 5s": 0.006, "Sn 5p": 0.13, "Ge 4s": 0.007, "Ge 4p": 0.14, "N 2p": 0.05}}, "ground_state": {"method": "r²SCAN", "program": "our DFT code", "energy_above_hull_meV_per_atom": 66, "magnetic_order": "ferromagnetic", "kind_of_order_is_decided_in_this_method": false}, "notes_on_the_results": {"notes": ["Within 1.5 eV of the Fermi level the density of states, per eV and atom and averaged over about 0.1 eV, is highest (5.62) at the upper end of that range. Within 1.5 eV of the Fermi level it is lowest (0.055) at −0.55 eV.", "The remaining notes are on the crystal's structure and ground state.", "The magnetic order is undecided, since a rougher run with opposed spins, which are slight within the atomic spheres, ended near or below parallel spins and wasn't followed up. DFT often gives a metal weak moments that the real one lacks, so this one's may not be real."]}, "run_times": {"this_property": ["Our DFT code, r²SCAN single point with density of states (14 atoms, 180 k-points, 10×10×10 k-mesh for the density of states, spin-polarised): 2.0 min on 16 vCPUs (AMD EPYC)."]}}